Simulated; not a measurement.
{"formula": "SrYb2SbBr3", "space_group": "P4/mmm", "property": "band gap", "method": {"name": "HSE06, without phonons or spin–orbit coupling, but for the values that name the coupling", "program": "dft", "known_error": "In our tests on two compounds of divalent ytterbium, HSE06's gap without spin–orbit coupling was 0.3 and 0.85 eV narrower than the measured one."}, "notes": ["The change that spin–orbit coupling makes to the gap is from HSE06 made self-consistent with it.", "HSE06 puts ytterbium's filled 4f levels too high, so a gap that starts from them is too narrow, and far too narrow with the coupling.", "The remaining notes are on the crystal's structure and ground state.", "r²SCAN binds trivalent Yb too weakly, by about 0.6 eV for each Yb atom beyond its usual error, and divalent YbCl₂ by 0.4, in our tests against measurement.", "r²SCAN puts ytterbium's filled 4f states too high, so the real gap may be much wider than r²SCAN's."], "structure": {"cell": {"a": 6.088, "c": 6.242}, "sites": [["Sr", "1a", 0, 0, 0], ["Yb", "2e", 0, 0.5, 0.5], ["Sb", "1b", 0, 0, 0.5], ["Br", "1d", 0.5, 0.5, 0.5], ["Br", "2f", 0, 0.5, 0]], "relaxed_in": "r²SCAN+rVV10", "starting_structure": "a calculated one from the Open Quantum Materials Database"}, "values": {"band_gap_eV": 1.72, "gap_type": "direct", "valence_top_at": "Γ", "conduction_bottom_at": "Γ", "least_direct_gap_eV": 1.72, "band_gap_with_spin_orbit_eV": 1.45, "least_direct_gap_with_spin_orbit_eV": 1.45}, "ground_state": {"method": "r²SCAN+rVV10", "program": "dft", "energy_above_hull_meV_per_atom": 81, "band_gap_eV": 0.18, "band_gap_with_spin_orbit_eV": 0.0, "magnetic_order": "none"}, "notes_on_the_results": {"notes": ["The remaining notes are on the crystal's structure and ground state.", "Spin–orbit coupling takes the ground state's density of states at the Fermi level from 0.00 to 5.14 per eV per atom."]}, "run_times": {"this_property": ["HSE06 single point with band energies, 2 runs (7 atoms): 36 s (54 k-points, bands at 4 k-points) and 88 s (5×5×5 k-mesh, bands at 5 k-points) on 16 vCPUs.", "HSE06+SOC single point with band energies (7 atoms, 54 k-points, bands at 1 k-point): 3.5 min on 16 vCPUs (Intel Xeon).", "Together these used 89 vCPU-minutes."]}}